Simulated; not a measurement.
{"formula": "BaInSn", "space_group": "P6_3/mmc", "property": "Bader charges", "method": {"name": "r²SCAN, with Bader's analysis of the density", "program": "our DFT code", "known_error": "In our tests on over 100 crystals, our DFT code's and VASP's mean charges of an element differed by 0.01 e in the median, and by about 0.3 e at most, in perchlorates, where our DFT code's match a calculation with all the electrons."}, "notes": ["Sites are numbered by element in the order of the structure's list, and are given only where an element's atoms differ by 0.05 e or more.", "A Bader charge is not an oxidation state: in a salt it's usually smaller, and in an alloy it also counts how the atoms share the space.", "Our own script averages the atoms' charges, and gives any maximum of the density on a bond between two like atoms of a non-metal or metalloid to those atoms.", "Electrons between the atoms, as in an electride, count as an atom's unless the density has a maximum there.", "The values leave out spin–orbit coupling."], "structure": {"cell": {"a": 4.917, "c": 20.05}, "sites": [["Ba", "2a", 0, 0, 0], ["Ba", "2b", 0, 0, 0.25], ["In", "4f", "1/3", "2/3", 0.1535], ["Sn", "4f", "1/3", "2/3", 0.6124]], "relaxed_in": "r²SCAN", "starting_structure": "a calculated one from the Open Quantum Materials Database"}, "values": {"mean_charges_e": {"Ba": 1.23, "In": -0.31, "Sn": -0.92}, "charges_of_unlike_sites_e": {"Ba1": 1.28, "Ba2": 1.18}, "mean_basin_volumes_Å3": {"Ba": 30.2, "In": 32.2, "Sn": 42.6}}, "ground_state": {"method": "r²SCAN", "program": "our DFT code", "energy_above_hull_meV_per_atom": 0, "magnetic_order": "none"}, "run_times": {"this_property": ["Our DFT code, r²SCAN single point with Bader charges (12 atoms, 300 k-points): 30 s on 4 vCPUs (AMD EPYC)."]}}